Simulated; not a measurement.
{"material": "amorphous In₈₉Si₁₁ oxide", "nominal_atomic_percent": {"In": 34.83, "O": 60.86, "Si": 4.31}, "how_its_cells_were_made": "The learned potential PET-MAD-S 1.6 cooled 6 melts of about 98 atoms (starting temperature 3100 to 3700 K) at 68 to 240 K/ps, with its pressure corrected to DFT's, to 45% of their starting temperature, and then to 300 K in a few ps. VASP, in r²SCAN+rVV10 without spin, then relaxed each glass's atoms and volume at 0 K. Springs kept the hot anions from pairing. So fast a quench leaves more disorder than a real glass has, and the composition may really crystallise or unmix.", "cell": "Number 1 of 6. One cell's values scatter about the glass's.", "atoms_in_the_cell": {"In": 34, "O": 59, "Si": 4}, "structure": {"method": "A learned potential's quench, last relaxed in r²SCAN+rVV10 by our DFT code.", "cubic_cell_side_angstrom": 10.909, "positions_angstrom": {"In": [[0.47, 10.0, 7.55], [2.33, 1.87, 3.41], [9.72, 1.73, 5.67], [5.25, 4.99, 6.98], [5.62, 8.89, 6.68], [7.97, 9.99, 1.56], [4.94, 6.98, 4.43], [6.99, 4.07, 10.44], [1.83, 3.45, 7.22], [10.68, 3.85, 2.6], [9.41, 1.58, 10.64], [7.65, 2.11, 2.95], [9.56, 4.28, 8.07], [2.35, 9.11, 5.18], [8.54, 9.5, 4.98], [10.62, 7.65, 2.6], [10.82, 0.22, 2.48], [1.05, 7.05, 10.47], [3.53, 10.89, 7.86], [3.86, 3.12, 9.44], [4.95, 8.03, 9.88], [7.42, 10.25, 8.79], [8.12, 5.57, 4.59], [2.4, 10.72, 0.15], [2.3, 5.0, 4.34], [3.27, 8.19, 1.85], [2.69, 6.73, 7.54], [5.62, 1.0, 0.63], [8.59, 7.07, 10.75], [4.31, 1.97, 5.67], [10.89, 6.8, 5.6], [3.64, 4.92, 1.39], [5.26, 10.47, 3.94], [7.65, 6.95, 7.71]], "O": [[2.04, 10.8, 6.27], [7.37, 5.64, 0.84], [1.72, 3.02, 9.52], [0.18, 5.14, 9.33], [9.37, 9.05, 0.35], [6.16, 3.57, 8.48], [5.0, 6.9, 0.93], [4.16, 5.24, 5.22], [10.04, 10.56, 6.06], [1.12, 8.12, 6.84], [6.65, 6.2, 5.9], [9.11, 1.13, 1.71], [10.84, 3.31, 0.56], [7.31, 8.03, 1.67], [1.91, 10.54, 9.05], [0.19, 0.05, 0.2], [8.33, 3.08, 6.77], [9.19, 7.39, 4.35], [8.63, 3.03, 9.57], [3.9, 8.92, 3.66], [3.86, 1.35, 10.64], [5.45, 6.91, 8.07], [5.15, 9.75, 8.57], [10.84, 2.78, 7.1], [5.96, 3.07, 6.05], [9.28, 5.85, 6.61], [3.57, 2.04, 7.66], [6.83, 1.04, 7.74], [6.46, 8.88, 4.66], [8.11, 0.88, 4.57], [7.21, 8.23, 9.63], [4.37, 1.46, 3.65], [9.57, 9.59, 3.02], [1.97, 0.19, 2.26], [3.41, 4.72, 8.02], [2.89, 7.43, 9.48], [6.73, 2.7, 1.18], [9.59, 10.77, 9.11], [2.48, 2.95, 5.24], [10.29, 6.49, 0.9], [4.85, 4.23, 10.84], [3.83, 7.9, 6.13], [1.36, 8.45, 1.14], [8.72, 3.86, 3.54], [7.76, 8.98, 7.04], [7.35, 0.2, 10.68], [1.9, 5.18, 0.25], [1.46, 5.45, 6.31], [0.02, 8.57, 9.34], [3.33, 6.33, 2.89], [4.14, 9.52, 0.46], [1.05, 8.02, 4.11], [6.43, 0.18, 2.38], [4.76, 10.78, 5.99], [0.29, 5.49, 3.7], [2.28, 3.73, 2.54], [0.12, 1.98, 3.72], [6.33, 6.05, 3.17], [8.22, 5.63, 9.19]], "Si": [[0.91, 4.12, 10.4], [6.46, 6.67, 1.69], [6.9, 2.56, 7.33], [10.33, 9.79, 10.22]]}}, "density": {"method": "The volume that VASP's r²SCAN+rVV10 gave after the learned potential's quench.", "known_error": "It was 4% from the measured density (root mean square) in 45 oxide glasses and dense films.", "g_per_cm3": 6.34}, "thermal_conductivity": {"method": "Calculated by the harmonic theory of Allen and Feldman, in r²SCAN+rVV10 without spin, by our plane-wave PAW DFT code. That relaxed the cell's atoms again at its volume, to 0.003 eV/Å, and found its force constants by perturbation theory, at 500 eV and Γ. They were interpolated to 4×4×4 wavevectors, with the long-ranged forces of the Born charges. A mode's diffusivity sums its couplings to the others by the heat flux, and we gave that sum's delta function a Gaussian's standard deviation of 1 meV, which is four spacings of the lower half of the modes. The modes have Bose–Einstein statistics, and the structure is frozen at every temperature. Anharmonicity, the long free paths of sound waves, any electrons' heat and a film's interfaces are left out.", "known_error": "It usually reads low, and it failed its check on films. For about 55 bulk oxide glasses at room temperature, it gave a median 0.8 of the measured value, and 0.65 to 1.1 for eight in ten. About a quarter of those were measured as diffusivities, which we multiplied by our own heat capacities. For 19 oxide and nitride films the median was 0.8 too, but that range was 0.5 to 1.6, and it predicted the changes between one laboratory's films no better than assuming none. In–Zn and In–Ga–Zn oxides read 0.45 to 0.75, and no oxide of Hf or Zr could be checked. Other temperatures are nearly unchecked, and the cold values can be much lower still, as Si₃N₄'s was at 100 K.", "at_300_k_w_per_m_k": 0.715, "along_x_y_and_z_at_300_k_w_per_m_k": [0.708, 0.705, 0.731], "by_temperature_w_per_m_k": {"100 K": 0.415, "150 K": 0.538, "200 K": 0.621, "250 K": 0.677, "300 K": 0.715, "400 K": 0.76, "500 K": 0.785, "600 K": 0.799}}, "dielectric_response": {"method": "Perturbation theory in r²SCAN+rVV10 by our DFT code, on a shifted 2×2×2 mesh, with the ions' part from the harmonic modes at Γ. One soft mode can dominate that part in a cell.", "known_error": "These weren't themselves checked against measurements. In 356 oxide cells both constants were a median 2% above those of a method in VASP, whose static constant erred by about 25% against measured oxides. That one was 1.6 to 1.8 times too high for five of nine films with much La or Zr, and only 0.4 to 0.6 of the four highest measured constants, those of Nb₂O₅, SrTa₂O₆, LaLuO₃ and a bismuth borate.", "electronic_dielectric_constant": 4.2, "static_dielectric_constant": 15.0, "mean_born_charges_e": {"In": 3.23, "O": -2.08, "Si": 3.19}}, "notes_on_the_results": {"remarks": ["1 of the 6 melts showed Bragg peaks at first, and ended amorphous only when cooled again, faster."]}, "run_times": ["r²SCAN+rVV10 relaxation, perturbation theory with a field and Allen–Feldman sums in our DFT code (97 atoms): 602 s on 16 vCPUs (AMD EPYC)."]}